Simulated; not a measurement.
{"formula": "Hf3Si2", "space_group": "P4/mbm", "property": "an error bar on a formation energy", "method": {"name": "BEEF-vdW's ensemble, starting from the crystal as relaxed in r²SCAN", "program": "VASP 6.6.1", "settings": {"compare": "elements"}, "run_in": "BEEF-vdW", "as_run": ["Energies in BEEF-vdW, by VASP. Each spread is one standard deviation over its ensemble of functionals, with the structures and densities held.", "The crystal was relaxed again in BEEF-vdW, and its volume grew by 0.7%."], "by_quantity": ["formation energy: BEEF-vdW, with its ensemble's spread"], "in_general": "The crystal, its elements and competing phases are relaxed in BEEF-vdW, which has an ensemble of variants (Wellendorff et al., 2012). All variants are GGAs with the same dispersion, so their spread misses shared errors. Of our 124 nonmagnetic compounds, 65% had a measured enthalpy within one spread. BEEF-vdW's formation enthalpies averaged 0.18 eV per atom too shallow for insulators, 0.12 for carbides, nitrides and borides, and about right for intermetallics. VASP gives the energies, their parts, forces and stresses, and ASE makes the ensemble's members from the parts. Our own scripts step the structures to their minima, take differences between phases, and work out the members' spread and shares."}, "notes": ["Energies in BEEF-vdW, by VASP. Each spread is one standard deviation over its ensemble of functionals, with the structures and densities held.", "It wasn't set against any competing phase."], "structure": {"cell": {"a": 7.001, "c": 3.658}, "sites": [["Hf", "2a", 0, 0, 0], ["Hf", "4h", 0.1732, 0.6732, 0.5], ["Si", "4g", 0.3764, 0.8764, 0]], "relaxed_in": "r²SCAN", "starting_structure": "a calculated one from the Materials Project"}, "values": {"formation_energy_in_BEEF-vdW_in_eV_per_atom": -0.782, "spread_of_the_formation_energy_over_BEEF-vdW's_ensemble_in_eV_per_atom": 0.156}, "notes_on_the_results": {"notes": ["The crystal was relaxed again in BEEF-vdW, and its volume grew by 0.7%.", "Formation energy: −0.782 eV per atom, with a spread of 0.156, from hcp Hf (space group P6_3/mmc) and Si (space group Fd-3m)."], "on_the_method": {"uncertainty_of_the_calculation": {"formation energy": "0.16 eV per atom"}}}, "run_times": {"this_calculation": ["VASP, BEEF-vdW single point, 2 runs (10 atoms): 1.8 min (24 k-points, light settings) and 3.4 min (252 k-points) on 16 vCPUs.", "The learned potential PET-OMat, finite-difference Hessian to precondition DFT's relaxation (10 atoms): 9 s on 4 vCPUs (Intel Xeon).", "VASP, BEEF-vdW relaxation (10 atoms, 108 k-points, 4 steps): 2.3 min on 16 vCPUs (Intel Xeon).", "VASP, BEEF-vdW single point with its error ensemble, 3 runs: from 25 s (2 atoms, 8×8×8 k-mesh) to 4.0 min (10 atoms, 252 k-points) on 16 vCPUs (AMD EPYC), summing to 5.7 min.", "Together these used 3.5 vCPU-hours."]}}